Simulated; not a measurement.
{"formula": "HgCd3Se4", "space_group": "P-43m", "property": "point defect", "of": {"defect": "Li on Cd's site"}, "method": {"name": "HSE06 supercell at one k-point, with the atoms held where r²SCAN+rVV10 left them after a search in PBEsol, and corrected for its size", "program": "VASP 6.6.1, with our DFT code for the band gap and the permittivities, and pydefect 0.10.1 for the correction"}, "notes": ["Charges from +1 to −1 were calculated, in a supercell of 48 atoms whose images lie 10.6 Å apart. There, at one mean-value k-point, away from Γ, VASP relaxed ten defect structures with PBEsol, and then, with r²SCAN+rVV10, the best at each charge that the defect held. A relaxation stops, often at its first step in the second functional, once it is predicted to gain under 4 meV more in the first or 8 meV in the second, and that gain is counted. One that runs out of steps may have up to 50 meV left. The size correction (after Kumagai and Oba) uses a static permittivity of 13.1.", "This Li has no valence electron left to give once the defect's charge is −1, so at +1 the further holes are on the host's atoms. Only the nearest neighbours are listed, so longer bonds may be left out.", "The remaining notes are on the crystal's structure and ground state.", "Without spin–orbit coupling, a narrow gap in r²SCAN+rVV10 of a compound of Sb, Te, Hg or Tl can be too wide as well as too narrow.", "With spin–orbit coupling a gap in r²SCAN+rVV10 is usually too narrow, so it needn't be nearer the real one than the gap without."], "values": {"host_band_gap_eV": 1.07, "stable_charges": [1, -1], "transition_levels": [{"charges": "+1/-1", "above_valence_band_eV": 0.24, "below_conduction_band_eV": 0.83}]}, "structure": {"cell": {"a": 6.112}, "sites": [["Hg", "1a", 0, 0, 0], ["Cd", "3c", 0, 0.5, 0.5], ["Se", "4e", 0.2516, 0.2516, 0.2516]], "relaxed_in": "r²SCAN+rVV10", "starting_structure": "a calculated one from the Alexandria database"}, "ground_state": {"method": "r²SCAN+rVV10", "program": "our DFT code", "energy_above_hull_meV_per_atom": 9, "magnetic_order": "none"}, "notes_on_the_results": {"notes": ["VASP then ran HSE06 on three of the defect's structures and on the perfect cell, with the atoms held. Those are the states that were stable in r²SCAN or might become so, and the hybrid hasn't tested any other charge. The valence-band top is the perfect cell's highest level, moved by r²SCAN's step from its k-point to the true top, and the gap of 1.1 eV is HSE06's by our DFT code. These values leave out spin–orbit coupling, which narrows the ground state's gap by 0.11 eV.", "As the Fermi level rises through the gap, the defect's charge goes from +1 to −1. (+1/−1) lies 0.24 eV above the valence-band top and 0.83 eV below the conduction-band bottom. It takes more than one electron at once (negative U), and there the charge 0 lies 0.19 eV higher by a hydrogen-like estimate.", "Counting from the valence-band top, the study from r²SCAN+rVV10's energies, in the same gap, has (+1/−1) at 0.06 eV.", "At a charge of −1, it has 4 Se at 2.53 Å, where Cd had 4 Se at 2.64 Å. At a charge of +1, it has 4 Se at 2.41 to 2.56 Å, where Cd had 4 Se at 2.64 Å, and lies 0.5 Å off the site, and 2 Se atoms have moved 1.0 Å off their sites, and two Se have formed a bond of 2.42 Å."], "on_the_method": {"known_error": "Only two deep acceptors' levels were checked, which were 0.06 and 0.13 eV deeper than measured."}}, "run_times": {"this_property": ["Our DFT code, r²SCAN single point, 2 runs (8 atoms): 7 s (54 k-points) and 10 s (256 k-points) on 4 vCPUs (AMD EPYC).", "Our DFT code, r²SCAN single point with band energies, 2 runs (8 atoms, 5×5×5 k-mesh): 6 s (bands at 2 k-points) and 14 s (bands at 36 k-points) on 4 vCPUs (AMD EPYC).", "Our DFT code, HSE06 single point (8 atoms, 5×5×5 k-mesh): 26 s on 16 vCPUs (AMD EPYC).", "Our DFT code, r²SCAN single point with band energies (8 atoms, 5×5×5 k-mesh, bands at 4 k-points): 6 s on 4 vCPUs (Intel Xeon 6975P-C).", "Our DFT code, r²SCAN DFPT Γ-point phonons, permittivity and Born charges with their ground state (8 atoms, 256 k-points, further k-points of its own for the field's response): 2.3 min on 4 vCPUs (AMD EPYC 9R45).", "pydefect, finite-size charge corrections, 15 runs: 2 to 5 s each on 4 vCPUs, summing to 45 s.", "Its runs, timed or not, include those on the perfect crystal, and the semilocal search for the defect's structures."]}}